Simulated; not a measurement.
{"formula": "RbUTaO6", "space_group": "Imma", "property": "refractive index and optical absorption", "method": {"name": "r²SCAN by independent particles, moved to HSE06's gap, without excitons, local fields, phonons or spin–orbit coupling", "program": "dft", "known_error": "In our tests on 54 crystals with direct gaps over 1.2 eV, it missed the refractive index measured below the gap by 3% on average, while Abbe numbers were about a quarter too high, and absorption near the edge was often only half the measured."}, "notes": ["With an empty 5f shell, the real absorption can begin far under HSE06's gap. UO₃'s begins about 1 eV under it (Wei et al., Chem. Sci. 16, 6744, 2025), and uranyl salts absorb from 2.5 eV (Skrodzki et al., Sci. Rep. 8, 11629, 2018), though our HSE06 gives UO₂F₂ a gap of 5.0 eV. If p, d or f levels of uranium form a band edge, spin–orbit coupling mixes them, which can brighten a weak or forbidden transition, though not one that parity forbids. r²SCAN misplaces the f levels of uranium, so the transitions from or to them are unreliable.", "The onsets share the error of HSE06's gap. In our three tests on gaps that end in an empty f level, HSE06 without spin–orbit coupling lay 0 to 1.1 eV above the measured optical gap.", "Coordinates of k are in the reciprocal axes of the conventional cell.", "The remaining notes are on the crystal's structure and ground state.", "Where empty 5f levels set the gap, that in r²SCAN can be far narrower than a hybrid functional's, and we haven't tested it against measurement.", "With spin–orbit coupling a gap in r²SCAN is usually too narrow, so it needn't be nearer the real one than the gap without."], "caution": "Some of these results are doubtful; see the notes after them.", "values": {"refractive_index_at_long_wavelengths": 1.98, "electronic_permittivity": 3.91, "refractive_index_at_589_nm": 2.04, "refractive_index_at_589_nm_by_polarisation": {"along a": 2.05, "along b": 2.04, "along c": 2.02}, "birefringence_at_long_wavelengths": 0.025, "birefringence_at_589_nm": 0.028, "abbe_number": 22, "onset_of_direct_absorption_at_1_per_μm_eV": 4.18, "onset_above_band_gap_eV": 0.6, "onset_of_direct_absorption_at_10_per_μm_eV": 4.42, "direct_absorption_at_589_nm_per_μm": 0, "efficiency_of_an_ideal_solar_cell_0.5_μm_thick_by_direct_absorption_percent": 0.0}, "structure": {"cell": {"a": 7.438, "b": 7.846, "c": 10.717}, "sites": [["Rb", "4e", 0, 0.25, 0.5989], ["U", "4a", 0, 0, 0], ["Ta", "4c", 0.25, 0.25, 0.25], ["O", "4e", 0, 0.25, 0.305], ["O", "4e", 0, 0.25, 0.9259], ["O", "16j", 0.197, 0.0694, 0.1246]], "relaxed_in": "r²SCAN", "starting_structure": "a calculated one from the Alexandria database"}, "ground_state": {"method": "r²SCAN", "program": "dft", "energy_above_hull_meV_per_atom": 22, "magnetic_order": "none"}, "notes_on_the_results": {"notes": ["Every transition is moved up by 1.55 eV, which makes the least direct gap 3.59 eV, as in HSE06. That is also its band gap.", "The transition across r²SCAN's least direct gap, at the zone-boundary point k = (0, 0, 1), is forbidden or nearly so: its Kane energy 2|p|²/m is under 0.01 eV. The first transition at that point whose mean Kane energy is 1 eV or more lies 1.25 eV higher.", "Direct absorption that is under 1 per μm, but can still matter in a thick piece, begins at the least direct gap of 3.59 eV.", "The polarisations' onsets lie close together: their spread, from where one reaches 1 per μm to where all do, is 0.07 eV.", "Up to 11 eV, the mean ε₂, smoothed by 0.1 eV, has peaks of 3.4 at 5.1 eV, 3.9 at 6.0 eV and 5.1 at 7.9 eV.", "Spin–orbit coupling, which is left out, narrows the least direct gap by 0.38 eV, and may move the onsets by as much. A solar cell's efficiency could be far from this one."]}, "run_times": {"this_property": ["HSE06 single point with band energies (18 atoms, 3×3×3 k-mesh, bands at 7 k-points): 75 s on 16 vCPUs (AMD EPYC).", "r²SCAN single point with independent-particle optics (18 atoms, 72 k-points, 36-point k-mesh for the optics, 169 bands, k·p interpolation between the k-points): 91 s on 4 vCPUs (AMD EPYC).", "r²SCAN single point with independent-particle optics (18 atoms, 72 k-points, 1 k-point for the optics, 62 empty bands): 57 s on 4 vCPUs (Intel Xeon).", "Together these used 30 vCPU-minutes."]}}